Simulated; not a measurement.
{"formula": "CsPuSnSe3", "space_group": "P2_1/m", "property": "refractive index and optical absorption", "method": {"name": "r²SCAN+rVV10 by independent particles, moved to HSE06's gap, without excitons, local fields, phonons or spin–orbit coupling", "program": "dft", "known_error": "We have no test on magnets, and in our tests on 54 other crystals with direct gaps over 1.2 eV, it missed the refractive index measured below the gap by 3% on average."}, "notes": ["Spin–orbit coupling, which is left out, splits a partly filled f shell, and may change the gap and this spectrum markedly.", "The onsets share the error of HSE06's gap. We have no test on such magnets, and in our tests on four magnetic dioxides of actinides HSE06 missed the measured gap by 0.3 eV on average.", "The remaining notes are on the crystal's structure and ground state.", "A partly filled 5f shell has several states in r²SCAN, and a calculation can end in one that is up to 0.1 eV per atom above the lowest, with another gap and another ranking of the magnetic orders.", "r²SCAN puts the filled 5f levels of plutonium too high and the empty ones too low, so the real gap may be much wider than r²SCAN's.", "The ground state's two gaps alone don't show whether spin–orbit coupling has inverted the bands.", "r²SCAN+rVV10 can choose the wrong magnetic order, or give one to a crystal that really has none."], "caution": "Some of these results are doubtful; see the notes after them.", "structure": {"cell": {"a": 9.158, "b": 4.259, "c": 11.56, "beta": 109.69}, "sites": [["Cs", "2e", 0.2281, 0.25, 0.2674], ["Pu", "2e", 0.6381, 0.25, 0.1535], ["Sn", "2e", 0.1377, 0.25, 0.5603], ["Se", "2e", 0.1228, 0.25, 0.7839], ["Se", "2e", 0.5906, 0.25, 0.8944], ["Se", "2e", 0.6594, 0.25, 0.4151]], "relaxed_in": "r²SCAN+rVV10", "starting_structure": "a calculated one from the Alexandria database"}, "values": {"refractive_index_at_long_wavelengths": 2.5, "electronic_permittivity": 6.26, "refractive_index_at_589_nm": 2.76, "refractive_index_at_589_nm_by_polarisation": {"at 3° from c": 2.45, "nearly perpendicular to the bc plane": 2.63, "along b": 3.17}, "birefringence_at_long_wavelengths": 0.417, "birefringence_at_589_nm": 0.726, "abbe_number": null, "onset_of_direct_absorption_at_1_per_μm_eV": 1.81, "onset_above_band_gap_eV": 0.37, "onset_of_direct_absorption_at_10_per_μm_eV": 2.88, "direct_absorption_at_589_nm_per_μm": 4.0, "efficiency_of_an_ideal_solar_cell_0.5_μm_thick_by_direct_absorption_percent": 22.2}, "ground_state": {"method": "r²SCAN+rVV10", "program": "dft", "energy_above_hull_meV_per_atom": 19, "magnetic_order": "ferromagnetic", "kind_of_order_is_decided_in_this_method": false}, "notes_on_the_results": {"notes": ["Every transition is moved up by 0.90 eV, which makes the least direct gap 1.44 eV, as in HSE06. That is also its band gap.", "The transition across r²SCAN+rVV10's least direct gap, at Γ, is weak: its Kane energy 2|p|²/m is 0.04 eV, as a mean over polarisations. The first transition at that point whose mean Kane energy is 1 eV or more lies 1.31 eV higher.", "Direct absorption that is under 1 per μm, but can still matter in a thick piece, begins at the least direct gap of 1.44 eV.", "Some polarisation reaches 1 per μm at 1.73 eV, and at 2.07 eV all of them do, a spread of 0.34 eV. The first polarisation lies along b and the last at 32° from a, 90° apart.", "Up to 8 eV, the mean ε₂, smoothed by 0.1 eV, has peaks of 7.0 at 3.1 eV, 6.9 at 4.7 eV and 6.7 at 6.2 eV.", "Light of 589 nm lies above the direct gap, so the index there is the real part of a complex one, which we haven't tested and which can change fast with the wavelength. The mean index rises by 0.0906 from 656 to 486 nm, for an Abbe number of 19.5, which doesn't count, since the crystal absorbs at or near those wavelengths.", "Sunlight (AM1.5G) offers 31.4 mA/cm² above the band gap of 1.44 eV, of which a film 500 nm thick on a mirror, with no reflection at its front, absorbs 21.4. With only the radiative loss of a perfect absorber with that gap, a film's efficiency would be 22.2%. That is as uncertain as the absorption near the edge.", "The shift exceeds the gap that it corrects, so the strength of the absorption near the edge is uncertain. Where that absorption is strong, the index is uncertain too, even at long wavelengths. In a magnet one shift for all transitions is crude, and those within an ion's own shell, which colour many such crystals, are missing. With Pu, spin–orbit coupling could lower the edge by anything from almost nothing to about 1.2 eV, and no value from this spectrum is corrected for that. If p, d or f levels of Pu form a band edge, spin–orbit coupling mixes them, which can brighten a weak or forbidden transition, though not one that parity forbids, and can shrink the spread between polarisations. r²SCAN+rVV10 misplaces the f levels of Pu, so the transitions from or to them are unreliable.", "The remaining notes are on the crystal's structure and ground state.", "The ground state's moments on plutonium are the spins alone, without the orbital moments that spin–orbit coupling brings. The real moments on plutonium, and their order, may be quite different, or they may vanish.", "The magnetic order is undecided, since the lowest states are too close to rank with confidence."]}, "run_times": {"this_property": ["HSE06 single point with band energies, 2 runs (12 atoms, 18 k-points, bands at 10 k-points, spin-polarised): 10 to 18 min each on 16 vCPUs.", "PBEsol+U single point, 2 runs (12 atoms, 8 k-points, spin-polarised): 23 to 54 s each on 4 vCPUs (Intel Xeon).", "PBEsol+U search for the lowest filling of the orbitals (12 atoms, 8 k-points, spin-polarised, light settings): 5.1 min on 4 vCPUs (Intel Xeon).", "r²SCAN+rVV10 single point with independent-particle optics, 2 runs (12 atoms, 128 k-points, spin-polarised): 1.9 min (1 k-point for the optics, 45 empty bands) and 23 min (97 empty bands, k·p interpolation between the k-points) on 16 vCPUs (AMD EPYC).", "Together these used 15 vCPU-hours."]}}